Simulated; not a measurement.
{"formula": "LaMgPd2Ga2", "space_group": "P-3m1", "property": "Bader charges", "method": {"name": "r²SCAN, with Bader's analysis of the density", "program": "our DFT code", "known_error": "In our tests on over 100 crystals, our DFT code's and VASP's mean charges of an element differed by 0.01 e in the median, and by about 0.3 e at most, in perchlorates, where our DFT code's match a calculation with all the electrons."}, "notes": ["A Bader charge is not an oxidation state: in a salt it's usually smaller, and in an alloy it also counts how the atoms share the space.", "Our own script averages the atoms' charges, and gives any maximum of the density on a bond between two like atoms of a non-metal or metalloid to those atoms.", "Electrons between the atoms, as in an electride, count as an atom's unless the density has a maximum there."], "structure": {"cell": {"a": 4.372, "c": 7.158}, "sites": [["La", "1a", 0, 0, 0], ["Mg", "1b", 0, 0, 0.5], ["Pd", "2d", "1/3", "2/3", 0.3536], ["Ga", "2d", "1/3", "2/3", 0.7195]], "relaxed_in": "r²SCAN", "starting_structure": "a calculated one from the Alexandria database"}, "values": {"mean_charges_e": {"La": 1.53, "Mg": 1.59, "Pd": -1.26, "Ga": -0.3}, "mean_basin_volumes_Å3": {"La": 24.1, "Mg": 5.7, "Pd": 24.3, "Ga": 20.1}}, "ground_state": {"method": "r²SCAN", "program": "our DFT code", "energy_above_hull_meV_per_atom": 24, "magnetic_order": "none"}, "run_times": {"this_property": ["Our DFT code, r²SCAN single point with Bader charges (6 atoms, 847 k-points): 18 s on 4 vCPUs (AMD EPYC)."]}}